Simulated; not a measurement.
{"material": "amorphous La₉₀Zr₁₀ oxide", "nominal_atomic_percent": {"La": 35.29, "O": 60.78, "Zr": 3.92}, "how_its_cells_were_made": "The learned potential PET-MAD-S 1.6 cooled 6 melts of about 102 atoms (starting temperature 3600 to 4200 K) at 80 to 830 K/ps, with its pressure corrected to DFT's, to 45% of their starting temperature, and then to 300 K in a few ps. VASP, in r²SCAN+rVV10 without spin, then relaxed each glass's atoms and volume at 0 K. Springs kept the hot anions from pairing. So fast a quench leaves more disorder than a real glass has, and the composition may really crystallise or unmix.", "cell": "Number 6 of 6. One cell's values scatter about the glass's.", "atoms_in_the_cell": {"La": 36, "O": 62, "Zr": 4}, "structure": {"method": "A learned potential's quench, last relaxed in r²SCAN+rVV10 by our DFT code.", "cubic_cell_side_angstrom": 12.082, "positions_angstrom": {"La": [[11.88, 8.76, 9.7], [9.69, 0.62, 4.89], [6.31, 5.42, 11.53], [7.18, 8.7, 0.41], [9.93, 11.03, 1.28], [3.93, 8.65, 5.58], [7.89, 3.91, 2.63], [3.1, 6.57, 11.7], [2.29, 0.33, 2.2], [6.29, 11.57, 7.55], [7.11, 10.22, 4.04], [3.36, 2.78, 11.76], [9.15, 2.72, 11.44], [6.08, 8.31, 9.02], [0.6, 8.92, 1.09], [3.37, 11.85, 5.54], [9.21, 9.3, 6.96], [9.83, 6.36, 0.42], [0.46, 0.18, 11.11], [1.36, 2.56, 5.23], [10.07, 7.51, 3.65], [9.1, 11.67, 9.83], [3.5, 10.88, 10.21], [4.08, 9.45, 1.62], [6.9, 6.47, 5.51], [5.16, 2.99, 5.39], [3.97, 5.48, 7.93], [9.14, 6.01, 8.85], [6.63, 2.78, 8.78], [0.51, 5.14, 9.76], [0.25, 11.55, 7.42], [6.37, 0.28, 0.34], [0.69, 7.39, 6.48], [0.2, 3.77, 1.56], [10.33, 4.13, 5.27], [4.45, 5.95, 2.72]], "O": [[7.29, 2.45, 0.82], [5.94, 4.68, 3.94], [4.45, 4.65, 0.67], [10.85, 7.66, 7.67], [1.07, 0.25, 4.65], [5.15, 9.71, 11.35], [8.14, 10.77, 11.85], [11.01, 10.51, 5.44], [2.04, 4.7, 2.88], [4.31, 3.46, 9.47], [11.76, 2.99, 3.7], [1.64, 9.75, 6.08], [11.53, 0.79, 9.18], [6.15, 10.4, 1.92], [4.62, 10.13, 8.28], [5.38, 10.68, 5.49], [7.83, 7.34, 7.55], [3.23, 3.59, 6.55], [11.85, 6.0, 4.81], [1.26, 7.77, 11.24], [10.97, 3.57, 10.24], [10.55, 10.39, 8.53], [8.87, 5.61, 4.24], [6.12, 4.4, 7.0], [2.74, 1.12, 10.03], [0.26, 8.43, 3.64], [7.7, 5.92, 1.26], [2.55, 6.86, 4.88], [4.16, 0.79, 0.76], [2.29, 10.57, 0.45], [9.01, 1.9, 8.8], [5.07, 7.28, 6.99], [5.11, 7.38, 0.92], [0.09, 10.99, 2.36], [9.94, 4.07, 1.12], [11.25, 1.88, 6.46], [6.68, 0.74, 10.03], [3.44, 1.65, 4.23], [2.12, 0.9, 7.09], [10.74, 6.63, 10.41], [11.74, 6.33, 1.89], [4.74, 6.48, 9.97], [1.8, 6.5, 8.25], [1.74, 4.59, 11.62], [2.82, 10.4, 3.57], [10.27, 0.7, 11.81], [2.47, 7.49, 1.92], [8.58, 2.66, 4.55], [11.39, 10.11, 11.56], [1.31, 10.59, 9.38], [4.94, 1.47, 7.29], [9.52, 8.54, 1.58], [7.68, 10.09, 8.63], [7.8, 4.31, 10.11], [8.13, 11.42, 6.01], [7.66, 7.28, 10.68], [5.41, 7.85, 4.01], [1.15, 3.22, 8.46], [8.7, 11.71, 3.1], [10.46, 4.46, 7.58], [8.34, 8.42, 4.85], [1.32, 1.82, 0.72]], "Zr": [[10.9, 2.57, 8.41], [0.6, 10.36, 4.29], [2.94, 2.26, 8.33], [1.24, 6.45, 3.35]]}}, "density": {"method": "The volume that VASP's r²SCAN+rVV10 gave after the learned potential's quench.", "known_error": "It was 4% from the measured density (root mean square) in 45 oxide glasses and dense films.", "g_per_cm3": 5.99}, "thermal_conductivity": {"method": "Calculated by the harmonic theory of Allen and Feldman, in r²SCAN+rVV10 without spin, by our plane-wave PAW DFT code. That relaxed the cell's atoms again at its volume, to 0.003 eV/Å, and found its force constants by perturbation theory, at 500 eV and Γ. They were interpolated to 4×4×4 wavevectors, with the long-ranged forces of the Born charges. A mode's diffusivity sums its couplings to the others by the heat flux, and we gave that sum's delta function a Gaussian's standard deviation of 0.78 meV, which is four spacings of the lower half of the modes. The modes have Bose–Einstein statistics, and the structure is frozen at every temperature. Anharmonicity, the long free paths of sound waves, any electrons' heat and a film's interfaces are left out.", "known_error": "It usually reads low, and it failed its check on films. For about 55 bulk oxide glasses at room temperature, it gave a median 0.8 of the measured value, and 0.65 to 1.1 for eight in ten. About a quarter of those were measured as diffusivities, which we multiplied by our own heat capacities. For 19 oxide and nitride films the median was 0.8 too, but that range was 0.5 to 1.6, and it predicted the changes between one laboratory's films no better than assuming none. In–Zn and In–Ga–Zn oxides read 0.45 to 0.75, and no oxide of Hf or Zr could be checked. Other temperatures are nearly unchecked, and the cold values can be much lower still, as Si₃N₄'s was at 100 K.", "cautions": ["Some of these results are doubtful; see the notes after them."], "at_300_k_w_per_m_k": 0.685, "along_x_y_and_z_at_300_k_w_per_m_k": [0.678, 0.689, 0.688], "by_temperature_w_per_m_k": {"100 K": 0.42, "150 K": 0.538, "200 K": 0.61, "250 K": 0.656, "300 K": 0.685, "400 K": 0.719, "500 K": 0.737, "600 K": 0.747}, "notes_on_the_results": {"cautions": ["In this cell, some interpolated modes away from Γ are imaginary, and are left out."]}}, "dielectric_response": {"method": "Perturbation theory in r²SCAN+rVV10 by our DFT code, on a shifted 2×2×2 mesh, with the ions' part from the harmonic modes at Γ. One soft mode can dominate that part in a cell.", "known_error": "These weren't themselves checked against measurements. In 356 oxide cells both constants were a median 2% above those of a method in VASP, whose static constant erred by about 25% against measured oxides. That one was 1.6 to 1.8 times too high for five of nine films with much La or Zr, and only 0.4 to 0.6 of the four highest measured constants, those of Nb₂O₅, SrTa₂O₆, LaLuO₃ and a bismuth borate.", "electronic_dielectric_constant": 4.21, "static_dielectric_constant": 25.5, "mean_born_charges_e": {"La": 4.05, "O": -2.67, "Zr": 4.97}}, "notes_on_the_results": {"remarks": ["2 of the 6 melts showed Bragg peaks at first, and ended amorphous only when cooled again, faster."]}, "run_times": ["r²SCAN+rVV10 relaxation, perturbation theory with a field and Allen–Feldman sums in our DFT code (102 atoms): 747 s on 16 vCPUs (AMD EPYC)."]}